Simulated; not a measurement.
{"formula": "ZrAg", "space_group": "P4/nmm", "property": "formation and cohesive energy", "units": {"formation energy": "eV per atom", "cohesive energy": "eV per atom"}, "notes": ["The measured volume is a single paper's, mostly at room temperature, and other papers' can differ from it by 1 or 2%.", "These energies are for 0 K, without zero-point motion, and without spin–orbit coupling unless their method names it.", "The starting structure is a measured one from the Crystallography Open Database, with 4 atoms in the primitive cell.", "A method without structure_from relaxed the crystal itself. Its time sums all of its runs on this crystal, with any search of magnetic orders. A method with structure_from starts from that ground state, whose runs its time leaves out, and so does one with relaxed_again_from, which then relaxes the crystal by its own method. Runs on elements and free atoms, which many crystals share, are mostly left out too. Machines differ, so like runs' times can differ severalfold. K-points are counted before symmetry."], "calculated": {"learned potentials": [{"method": "MACE-MPA-0 (a learned potential that was trained on PBE), at its own relaxed structure and not DFT's", "program": "UPET 0.3.1; MACE 0.3.16; ASE 3.30", "values": {"formation energy": -0.125}, "vCPU_hours": 0.27, "longest_run": "The learned potentials MACE-MPA-0, PET-MAD, PET-OMat and PET-OMATPES, relaxation in each (7 atoms): 29 s on 4 vCPUs (Intel Xeon)", "time_is_shared_with": ["PET-MAD", "PET-OMATPES", "PET-OMat"]}, {"method": "PET-MAD (a learned potential that was trained on r²SCAN), at its own relaxed structure and not DFT's", "program": "UPET 0.3.1; MACE 0.3.16; ASE 3.30", "values": {"formation energy": -0.127}, "vCPU_hours": 0.27, "longest_run": "The learned potentials MACE-MPA-0, PET-MAD, PET-OMat and PET-OMATPES, relaxation in each (7 atoms): 29 s on 4 vCPUs (Intel Xeon)", "time_is_shared_with": ["PET-OMATPES", "PET-OMat", "MACE-MPA-0"]}, {"method": "PET-OMat (a learned potential that was trained on PBE), at its own relaxed structure and not DFT's", "program": "UPET 0.3.1; MACE 0.3.16; ASE 3.30", "values": {"formation energy": -0.138}, "vCPU_hours": 0.27, "longest_run": "The learned potentials MACE-MPA-0, PET-MAD, PET-OMat and PET-OMATPES, relaxation in each (7 atoms): 29 s on 4 vCPUs (Intel Xeon)", "time_is_shared_with": ["PET-MAD", "PET-OMATPES", "MACE-MPA-0"]}, {"method": "PET-OMATPES (a learned potential that was trained on r²SCAN), at its own relaxed structure and not DFT's", "program": "UPET 0.3.1; MACE 0.3.16; ASE 3.30", "values": {"formation energy": -0.129}, "vCPU_hours": 0.27, "longest_run": "The learned potentials MACE-MPA-0, PET-MAD, PET-OMat and PET-OMATPES, relaxation in each (7 atoms): 29 s on 4 vCPUs (Intel Xeon)", "time_is_shared_with": ["PET-MAD", "PET-OMat", "MACE-MPA-0"]}], "the local density approximation": [{"method": "LDA", "program": "our DFT code", "notes": ["Its PAW files were made for PBE, and in tests two programs' LDA formation energies typically differed by 0.01 eV per atom, and by 0.02 in oxides."], "values": {"formation energy": -0.162}, "volume_above_measured_percent": -5.3, "vCPU_hours": 0.061, "longest_run": "Our DFT code, LDA relaxation (4 atoms, 2,744 k-points, 5 steps): 19 s on 4 vCPUs (AMD EPYC)"}], "GGAs": [{"method": "BLYP", "program": "our DFT code", "values": {"formation energy": -0.139}, "volume_above_measured_percent": 7.2, "vCPU_hours": 0.06, "longest_run": "Our DFT code, BLYP relaxation (4 atoms, 2,366 k-points, 5 steps): 18 s on 4 vCPUs (AMD EPYC)"}, {"method": "PBE", "program": "VASP 6.6.1", "values": {"formation energy": -0.136}, "volume_above_measured_percent": 2.2}, {"method": "PBE", "program": "our DFT code", "values": {"formation energy": -0.137}, "volume_above_measured_percent": 2.2, "vCPU_hours": 0.06, "longest_run": "Our DFT code, PBE relaxation (4 atoms, 2,560 k-points, 5 steps): 19 s on 4 vCPUs (AMD EPYC)"}, {"method": "PBEsol", "program": "our DFT code", "values": {"formation energy": -0.156}, "volume_above_measured_percent": -2.4, "vCPU_hours": 0.064, "longest_run": "Our DFT code, PBEsol relaxation (4 atoms, 2,700 k-points, 5 steps): 23 s on 4 vCPUs (AMD EPYC)"}, {"method": "PBEsol", "program": "VASP 6.6.1", "values": {"formation energy": -0.158}, "volume_above_measured_percent": -2.4}, {"method": "revPBE", "program": "our DFT code", "values": {"formation energy": -0.123}, "volume_above_measured_percent": 4.3, "vCPU_hours": 0.058, "longest_run": "Our DFT code, revPBE relaxation (4 atoms, 2,560 k-points, 5 steps): 16 s on 4 vCPUs (AMD EPYC)"}, {"method": "RPBE", "program": "our DFT code", "values": {"formation energy": -0.118}, "volume_above_measured_percent": 5.1, "vCPU_hours": 0.13, "longest_run": "Our DFT code, RPBE relaxation (4 atoms, 2,366 k-points, 5 steps): 22 s on 4 vCPUs (AMD EPYC)"}], "GGAs with dispersion forces": [{"method": "BEEF-vdW", "program": "VASP 6.6.1", "values": {"formation energy": -0.097}, "volume_above_measured_percent": 4.0}, {"method": "optB86b-vdW", "program": "VASP 6.6.1", "values": {"formation energy": -0.15}, "volume_above_measured_percent": -0.5}, {"method": "optB88-vdW", "program": "VASP 6.6.1", "values": {"formation energy": -0.15}, "volume_above_measured_percent": 1.3}, {"method": "PBE+D3", "program": "our DFT code", "values": {"formation energy": -0.143}, "volume_above_measured_percent": -2.0, "vCPU_hours": 0.064, "longest_run": "Our DFT code, PBE+D3 relaxation (4 atoms, 2,700 k-points, 5 steps): 20 s on 4 vCPUs (AMD EPYC)"}, {"method": "rev-vdW-DF2", "program": "VASP 6.6.1", "values": {"formation energy": -0.152}, "volume_above_measured_percent": -0.2}, {"method": "revPBE+D3", "program": "our DFT code", "values": {"formation energy": -0.136}, "volume_above_measured_percent": -3.7, "vCPU_hours": 0.064, "longest_run": "Our DFT code, revPBE+D3 relaxation (4 atoms, 2,744 k-points, 5 steps): 19 s on 4 vCPUs (AMD EPYC)"}, {"method": "rVV10", "program": "VASP 6.6.1", "values": {"formation energy": -0.131}, "volume_above_measured_percent": 3.8}, {"method": "vdW-DF-cx", "program": "VASP 6.6.1", "values": {"formation energy": -0.157}, "volume_above_measured_percent": -2.0}, {"method": "vdW-DF2", "program": "VASP 6.6.1", "values": {"formation energy": -0.116}, "volume_above_measured_percent": 10.2}, {"method": "vdW-DF3-opt2", "program": "VASP 6.6.1", "values": {"formation energy": -0.154}, "volume_above_measured_percent": -0.6}, {"method": "BEEF-vdW, with its ensemble's spread", "program": "VASP 6.6.1", "relaxed_again_from": "r²SCAN", "uncertainty_of_the_calculation": {"formation energy": 0.06}, "values": {"formation energy": -0.097}}], "meta-GGAs": [{"method": "LAK", "program": "VASP 6.6.1", "values": {"formation energy": -0.028}, "volume_above_measured_percent": 7.8}, {"method": "MS2", "program": "VASP 6.6.1", "values": {"formation energy": -0.162}, "volume_above_measured_percent": -0.8}, {"method": "OFR2", "program": "VASP 6.6.1", "notes": ["In our tests this functional took one or more elements, which it isn't run on, to energies that seem too low by over 0.1 eV per atom. A compound could do the same."], "values": {"formation energy": -0.153}, "volume_above_measured_percent": -1.1}, {"method": "revTPSS", "program": "VASP 6.6.1", "notes": ["In our tests this functional took one or more elements, which it isn't run on, to energies that seem too low by over 0.1 eV per atom. A compound could do the same."], "values": {"formation energy": -0.142}, "volume_above_measured_percent": -1.6}, {"method": "r²SCAN", "program": "our DFT code", "notes": ["Its formation energy is from ω-Zr (space group P6/mmm, lower in r²SCAN than its usual form) and fcc Ag (space group Fm-3m)."], "values": {"formation energy": -0.123, "cohesive energy": 4.4}, "volume_above_measured_percent": 0.7, "vCPU_hours": 0.12, "longest_run": "Our DFT code, r²SCAN single point with band energies (4 atoms, 512 k-points, bands at 256 k-points): 19 s on 4 vCPUs (AMD EPYC)"}, {"method": "r²SCAN", "program": "VASP 6.6.1", "notes": ["Its formation energy is from ω-Zr (space group P6/mmm, lower in r²SCAN than its usual form) and fcc Ag (space group Fm-3m)."], "values": {"formation energy": -0.123, "cohesive energy": 4.4}, "volume_above_measured_percent": 0.8}, {"method": "r²SCAN", "program": "ABINIT 10.8.3", "notes": ["Its formation energy is from ω-Zr (space group P6/mmm, lower in r²SCAN than its usual form) and fcc Ag (space group Fm-3m)."], "values": {"formation energy": -0.127}, "volume_above_measured_percent": 0.7}, {"method": "r²SCAN+D3", "program": "our DFT code", "values": {"formation energy": -0.125}, "volume_above_measured_percent": -1.1, "vCPU_hours": 0.1, "longest_run": "Our DFT code, r²SCAN+D3 single point with band energies (4 atoms, 512 k-points, bands at 256 k-points): 21 s on 4 vCPUs (AMD EPYC)"}, {"method": "r²SCAN+D4", "program": "our DFT code", "values": {"formation energy": -0.111}, "volume_above_measured_percent": 0.0, "vCPU_hours": 0.092, "longest_run": "Our DFT code, r²SCAN+D4 single point with band energies (4 atoms, 512 k-points, bands at 256 k-points): 20 s on 4 vCPUs (AMD EPYC)"}, {"method": "r²SCAN+rVV10", "program": "our DFT code", "notes": ["Its formation energy is from ω-Zr (space group P6/mmm, lower in r²SCAN+rVV10 than its usual form) and fcc Ag (space group Fm-3m)."], "values": {"formation energy": -0.125, "cohesive energy": 4.7}, "volume_above_measured_percent": -0.5, "vCPU_hours": 0.13, "longest_run": "Our DFT code, r²SCAN+rVV10 single point with band energies (4 atoms, 512 k-points, bands at 256 k-points): 22 s on 4 vCPUs (AMD EPYC)"}, {"method": "r²SCAN-L", "program": "VASP 6.6.1", "notes": ["In our tests this functional took one or more elements, which it isn't run on, to energies that seem too low by over 0.1 eV per atom. A compound could do the same."], "values": {"formation energy": -0.101}, "volume_above_measured_percent": 1.8}, {"method": "SCAN", "program": "VASP 6.6.1", "values": {"formation energy": -0.171}, "volume_above_measured_percent": -0.1}], "hybrid functionals": [{"method": "B3LYP", "program": "our DFT code", "values": {"formation energy": -0.131}, "volume_above_measured_percent": 5.1, "vCPU_hours": 0.8, "longest_run": "Our DFT code, B3LYP relaxation (4 atoms, 405 k-points, 6 steps): 2.5 min on 16 vCPUs (AMD EPYC)"}, {"method": "HSE06", "program": "our DFT code", "values": {"formation energy": -0.125}, "volume_above_measured_percent": 1.2, "vCPU_hours": 0.88, "longest_run": "Our DFT code, HSE06 relaxation (4 atoms, 405 k-points, 4 steps): 2.8 min on 16 vCPUs (AMD EPYC)"}, {"method": "HSE06", "program": "VASP 6.6.1", "values": {"formation energy": -0.123}, "volume_above_measured_percent": 1.0}, {"method": "HSE06+D3", "program": "our DFT code", "values": {"formation energy": -0.135}, "volume_above_measured_percent": -4.5, "vCPU_hours": 0.86, "longest_run": "Our DFT code, HSE06+D3 relaxation (4 atoms, 405 k-points, 5 steps): 2.7 min on 16 vCPUs (Intel Xeon)"}, {"method": "HSEsol", "program": "our DFT code", "values": {"formation energy": -0.14}, "volume_above_measured_percent": -1.9, "vCPU_hours": 0.84, "longest_run": "Our DFT code, HSEsol relaxation (4 atoms, 405 k-points, 5 steps): 2.7 min on 16 vCPUs (AMD EPYC)"}, {"method": "PBE0", "program": "our DFT code", "values": {"formation energy": -0.128}, "volume_above_measured_percent": 1.2, "vCPU_hours": 1.0, "longest_run": "Our DFT code, PBE0 relaxation (4 atoms, 405 k-points, 4 steps): 3.4 min on 16 vCPUs (Intel Xeon)"}, {"method": "r²SCAN0", "program": "our DFT code", "values": {"formation energy": -0.116}, "volume_above_measured_percent": 0.5, "vCPU_hours": 0.8, "longest_run": "Our DFT code, r²SCAN0 relaxation (4 atoms, 405 k-points, 6 steps): 2.5 min on 16 vCPUs (AMD EPYC)"}, {"method": "r²SCANh", "program": "our DFT code", "values": {"formation energy": -0.122}, "volume_above_measured_percent": 0.6, "vCPU_hours": 0.86, "longest_run": "Our DFT code, r²SCANh relaxation (4 atoms, 405 k-points, 4 steps): 2.7 min on 16 vCPUs (AMD EPYC)"}], "the RPA": [{"method": "RPA", "program": "VASP 6.6.1", "structure_from": "r²SCAN", "qualified_as": {"formation energy": "from hcp Zr"}, "uncertainty_of_the_calculation": {"formation energy": 0.03, "cohesive energy": 0.15}, "notes": ["The RPA's orbitals, r²SCAN's and not PBEsol's, were chosen here partly because they matched measured energies and volumes slightly better, in tests that may have included this crystal."], "values": {"formation energy": -0.12, "cohesive energy": 4.46}}]}, "without_a_value": [{"methods": ["AM05 in VASP"], "why": "It gave no result. The electrons did not reach self-consistency."}, {"methods": ["AFQMC on cohesion, on r²SCAN in our DFT code"], "why": "Our set-up doesn't run it: As it's set up here, AFQMC walks closed shells at one k-point, so it takes only an insulator without moments, and this crystal isn't one."}, {"methods": ["diffusion Monte Carlo on cohesion, on r²SCAN in our DFT code"], "why": "Our set-up doesn't run it: As it's set up here, diffusion Monte Carlo takes only an insulator without moments, and this crystal isn't one."}]}